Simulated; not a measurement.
{"formula": "Rb2TlPuO6", "space_group": "I4/mmm", "property": "magnetic ordering temperature, exchange couplings and magnons", "method": {"name": "r²SCAN fit to collinear orders' energies, with a classical Monte Carlo", "program": "The DFT code and UppASD 6.0.2", "known_error": "Our tests had too few crystals with such spins to give its error."}, "notes": ["The couplings are from the energies of collinear orders, with the relaxed crystal held. 14 runs were made, in cells of up to 40 atoms. The k-meshes have 16 to 36 points.", "The Curie–Weiss temperature is much rougher than an ordering temperature, and can have the wrong sign where couplings compete.", "With the same couplings, quantum spins S would have mean-field and Curie–Weiss temperatures (S + 1)/S times as large as these classical ones.", "The remaining notes are on the crystal's structure and ground state.", "A partly filled 5f shell has several states in r²SCAN, and a calculation can end in one that is up to 0.1 eV per atom above the lowest, with another gap and another ranking of the magnetic orders.", "r²SCAN puts the filled 5f levels of plutonium too high and the empty ones too low, so the real gap may be much wider than r²SCAN's, as it was by 1.5 to 2 eV in our tests of three dioxides.", "With spin–orbit coupling a gap in r²SCAN is usually too narrow, so it needn't be nearer the real one than the gap without.", "r²SCAN can choose the wrong magnetic order, or give one to a crystal that really has none."], "caution": "Some of these results are doubtful; see the notes after them.", "structure": {"cell": {"a": 6.263, "c": 8.439}, "sites": [["Rb", "4d", 0, 0.5, 0.25], ["Tl", "2a", 0, 0, 0], ["Pu", "2b", 0, 0, 0.5], ["O", "4e", 0, 0, 0.2371], ["O", "8h", 0.285, 0.285, 0]], "relaxed_in": "r²SCAN", "starting_structure": "a calculated one from the Alexandria database"}, "values": {"neel_temperature_K": null}, "ground_state": {"method": "r²SCAN", "program": "dft", "energy_above_hull_meV_per_atom": 1, "magnetic_order": "antiferromagnetic"}, "notes_on_the_results": {"notes": ["Because of the f moments of Pu, none of the figures below is given as a value.", "They are fitted to E = −Σ J e·e over pairs of unit vectors, so a positive J favours parallel spins. There are 4 couplings, out to 8.9 Å, which take in those of longer bonds. The fit misses the energies by 0.01 meV per spin, where those energies span 3.4 meV per spin. The spins are Pu 1.0 μB, by the orders' net moments. Spin–orbit coupling is left out, and the functional describes the f moments of Pu badly, so what follows may be far from the truth.", "The chief couplings in meV, each with the first atom's number of such neighbours and how their spins lie: Pu–Pu −0.42 (8 at 6.12 Å, opposed), +0.04 (4 at 6.26 Å, parallel), −0.03 (2 at 8.44 Å, parallel), −0.04 (4 at 8.86 Å, parallel).", "All of one atom's couplings add up to: Pu +3.33 meV. In such a sum each counts as positive where it favours this order. In the model, parallel spins lie 3.4 meV per spin above this order, with the structure held.", "In the model this order is stable against every small turn, so no spiral, canting or other order lies lower.", "In a classical Monte Carlo (UppASD) it orders at 9.7 K, against 13 K in mean field. The Curie–Weiss temperature is −13 K for these classical spins.", "Magnons, by UppASD's linear spin-wave theory without anisotropy: their band is 7.5 meV wide, and long waves travel at 4.2 km/s in the fastest direction and 3.1 in the slowest.", "The remaining notes are on the crystal's structure and ground state.", "The ground state's moments on plutonium are the spins alone, without the orbital moments that spin–orbit coupling brings. The real moments on plutonium, and their order, may be quite different, or they may vanish."]}, "run_times": {"this_property": ["r²SCAN single point, 10 runs (spin-polarised): from 39 s (20 atoms, 36 k-points) to 2.7 min (40 atoms, 16 k-points) on 4 vCPUs (Intel Xeon), summing to 14 min.", "r²SCAN single point, 4 runs (40 atoms, spin-polarised): from 15 s (16 k-points) to 32 s (18 k-points) on 16 vCPUs, summing to 1.7 min.", "UppASD, classical Heisenberg Monte Carlo temperature scan with the model's ground state and spin waves (2 spins and 18 couplings per cell, supercells of some thousands of spins): 20 s on 16 vCPUs (AMD EPYC).", "Together these used 87 vCPU-minutes."]}}